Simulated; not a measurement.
{"formula": "GaTe", "space_group": "C2/m", "property": "the formation energy and the cohesive energy", "method": {"name": "the RPA on formation and cohesion, starting from the crystal as relaxed in r²SCAN+rVV10", "program": "VASP 6.6.1", "as_run": ["VASP calculated the energy by the RPA, with exact exchange, on r²SCAN's orbitals, for the structure that r²SCAN+rVV10 relaxed, and moved no atom."], "by_quantity": ["formation energy, cohesive energy: RPA"], "in_general": "Exact exchange plus correlation in the random-phase approximation (RPA), on r²SCAN's orbitals, for the relaxed crystal, its elements and most free atoms, without vibrations. It takes metals and magnets. In our tests it missed 41 measured formation enthalpies by 0.05 eV per atom on average, and r²SCAN by 0.07. Twelve light insulators' cohesive energies were 0.1 to 0.4 eV per atom below the measurements in Goldzak et al. (2022). VASP gives the exchange and correlation energies. In a second check, our DFT code repeats them for the crystal and most elements, but no free atom. Our own scripts combine and extrapolate runs with several cutoffs, k-meshes, boxes and frozen cores.", "caveats": ["The error is judged from the changes with the k-mesh and from tests against a second program. The cohesive energy's error also has an allowance for the free atoms, which is largest, and partly a guess, for an open d shell. Both errors leave out the RPA's own error.", "The RPA's orbitals, r²SCAN's and not PBEsol's, were chosen here partly because they matched measured energies and volumes slightly better, in tests that may have included this crystal."]}, "notes": ["VASP calculated the energy by the RPA, with exact exchange, on r²SCAN's orbitals, for the structure that r²SCAN+rVV10 relaxed, and moved no atom.", "The error is judged from the changes with the k-mesh and from tests against a second program. The cohesive energy's error also has an allowance for the free atoms, which is largest, and partly a guess, for an open d shell. Both errors leave out the RPA's own error. Between two forms of one formula the elements cancel, which usually leaves an error of 0.01 to 0.025 eV per atom. The calculations went as far as 24 k-points for GaTe, with reduced cutoffs on the finest mesh."], "structure": {"cell": {"a": 17.595, "b": 4.084, "c": 10.542, "beta": 105.27}, "sites": [["Ga", "4i", 0.0629, 0, 0.0825], ["Ga", "4i", 0.2604, 0, 0.6987], ["Ga", "4i", 0.3623, 0, 0.5829], ["Te", "4i", 0.0409, 0, 0.3254], ["Te", "4i", 0.3395, 0, 0.3248], ["Te", "4i", 0.345, 0, 0.9481]], "relaxed_in": "r²SCAN+rVV10", "starting_structure": "a measured one from the Crystallography Open Database"}, "values": {"formation_energy_by_the_RPA_in_eV_per_atom": -0.44, "cohesive_energy_by_the_RPA_in_eV_per_atom": 2.91}, "notes_on_the_results": {"notes": ["Formation energy by the RPA: −0.44 ± 0.03 eV per atom, from α-Ga (space group Cmce) and trigonal Te (space group P3_121), whose energies were found beforehand. Solid Ga and Te are as r²SCAN+rVV10 relaxed them.", "r²SCAN+rVV10 itself gives a formation energy of −0.416 eV per atom.", "Cohesive energy by the RPA: 2.91 ± 0.06 eV per atom, from free atoms, without zero-point motion. For comparison, it gives 2.72 for α-Ga and 2.22 for trigonal Te, in eV per atom.", "r²SCAN+rVV10 itself gives a cohesive energy of 3.18 eV per atom. On the same structure as the RPA, exact exchange alone gives 1.5 eV per atom. All of these leave out spin–orbit coupling, which lowers a free atom of Te, whose shell is open. That alone would make a measured cohesive energy lower, by up to about 0.17 eV per atom.", "The exact exchange has a correction for the frozen outer core of Ga and Te, from separate runs with and without those shells in the valence."], "on_the_method": {"uncertainty_of_the_calculation": {"formation energy": "0.03 eV per atom", "cohesive energy": "0.06 eV per atom"}}}, "run_times": {"this_calculation": ["Choice of k-meshes: 1 s on 4 vCPUs (AMD EPYC).", "VASP, r²SCAN ground state, 4 runs (12 atoms): from 23 s (3 k-points) to 15 min (648 k-points) on 16 vCPUs, summing to 17 min.", "VASP, RPA@r²SCAN total energy with its ground state (12 atoms, 3 k-points, 540 eV cutoff, all bands, 360 eV response cutoff): 3.3 h on 32 vCPUs (Intel Xeon).", "VASP, EXX@r²SCAN energy with its ground state, 2 runs (12 atoms, 3 k-points): 37 s to 4.7 min each on 16 vCPUs.", "VASP, RPA@r²SCAN total energy at reduced cutoffs with its ground state, 3 runs (12 atoms, 400 eV cutoff, bands to 220 eV, 150 eV response cutoff): from 3.5 min (3 k-points) to 2.3 h (24 k-points) on 32 vCPUs, summing to 2.8 h.", "Together these used 201 vCPU-hours."]}}